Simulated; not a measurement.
{"formula": "Ac2ONI", "space_group": "I-4m2", "property": "relaxed structure and formation energy", "method": {"name": "r²SCAN+rVV10", "program": "dft", "known_error": "On compounds with a large volume per atom in our tests, it missed measured formation enthalpies by 0.06 eV per atom and volumes by 1.7% on average."}, "notes": ["A learned potential took the relaxation's first steps, and DFT finished it. No distortion of lower symmetry was looked for, except any that an order of spins or orbitals brings, so the crystal may be unstable against one.", "The values with spin–orbit coupling rest on a further run, with no atom moved. All the others leave it out.", "The hull is built from a list of measured and predicted phases of these elements, in the same method. Most of those were relaxed by a learned potential and then loosely by DFT, which in a few left the potential's cell as it was.", "The formation energy is relative to fcc Ac, O₂ molecules, N₂ molecules and solid I₂.", "Our list of phases has no other structure of this formula, so none was compared.", "Actinium has no stable isotope, so this crystal is radioactive.", "The gap in r²SCAN+rVV10 is typically 20 to 30% too narrow, by our tests."], "structure": {"cell": {"a": 4.32, "c": 14.121}, "sites": [["Ac", "4e", 0, 0, 0.3325], ["O", "2c", 0, 0.5, 0.25], ["N", "2d", 0, 0.5, 0.75], ["I", "2a", 0, 0, 0]], "relaxed_in": "r²SCAN+rVV10", "before_relaxation": {"source": "a calculated one from the Alexandria database", "space_group": "I-4m2", "cell": {"a": 4.35, "c": 14.524}, "sites": [["Ac", "4e", 0, 0, 0.33], ["O", "2c", 0, 0.5, 0.25], ["N", "2d", 0, 0.5, 0.75], ["I", "2a", 0, 0, 0]]}}, "values": {"formation_energy_eV_per_atom": -2.453, "energy_above_hull_meV_per_atom": 0, "cohesive_energy_eV_per_atom": 5.81, "band_gap_eV": 1.57, "gap_is_direct": false, "least_direct_gap_eV": 1.98, "density_g_per_cm3": 7.7, "volume_Å3_per_atom": 26.35, "magnetic_order": "none", "formation_energy_with_spin_orbit_eV_per_atom": -2.445, "band_gap_with_spin_orbit_eV": 1.56, "least_direct_gap_with_spin_orbit_eV": 1.87, "dimensions_of_bonding": 3, "is_polar": false, "nearest_neighbours_Å": {"Ac–N": 2.45, "Ac–O": 2.45, "Ac–I": 3.86}, "neighbours": {"Ac": "2 O at 2.45 Å, 2 N at 2.45 Å, 4 Ac at 3.84 Å and 4 I at 3.86 Å [AcO₂N₂I₄ square antiprism]", "O": "4 Ac at 2.45 Å", "N": "4 Ac at 2.45 Å", "I": "8 Ac at 3.86 Å"}, "lowest_mixture_of_other_formulas": [{"formula": "AcOI", "space_group": "P4/nmm", "share_of_atoms": 0.6, "formation_energy_eV_per_atom": -3.106, "structure_is_by_analogy": true}, {"formula": "AcN", "space_group": "Fm-3m", "share_of_atoms": 0.4, "formation_energy_eV_per_atom": -1.354, "structure_is_by_analogy": true}], "energy_above_that_mixture_meV_per_atom": -48}, "notes_on_the_results": {"notes": ["Through its 2 O, 2 N and 4 I, Ac shares faces with 5 Ac, edges with 8 Ac, and corners with 8 Ac.", "The relaxed crystal is itself among the listed phases, one from Alexandria.", "No moments survive from a start with parallel spins.", "The band gap is indirect, from the zone-boundary point k = (0.5, 0.5, 0) to the zone-boundary point k = (0, 0, 1). The least direct gap lies at the zone-boundary point k = (0.5, 0.5, 0). Here k is in the reciprocal axes of the conventional cell."]}, "run_times": {"relaxation_and_ground_state": ["The learned potential PET-MAD, first guess at the structure, which DFT may not use (5 atoms): 12 s on 4 vCPUs (Intel Xeon).", "r²SCAN+rVV10 single point, 3 runs (5 atoms): from 11 s (75 k-points) to 50 s (64 k-points, spin-polarised) on 4 vCPUs, summing to 76 s.", "r²SCAN+rVV10 relaxation (5 atoms, 64 k-points, 9 steps): 1.9 min on 4 vCPUs (Intel Xeon).", "r²SCAN+rVV10 single point with band energies, 2 runs (5 atoms, 64 k-points): 17 s (bands at 54 k-points) and 20 s (bands at 7 k-points) on 4 vCPUs (Intel Xeon).", "r²SCAN+rVV10+SOC single point with band energies (5 atoms, 75 k-points, bands at 9 k-points): 36 s on 4 vCPUs (AMD EPYC).", "Together these used 19 vCPU-minutes."]}}